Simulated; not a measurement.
{"series": "the reactions of one O vacancy (at O114, a vacancy of O) in a stack of amorphous Al₂O₃ on amorphous SiO₂, by the reagent", "what_changes": "the reagent", "about": "These values are gathered from the members' own records, and the series may have further members that aren't given here. A pair of members is compared in the methods that have both. The methods disagree on it if two put it in opposite orders, each by more than any stated margin, and it's otherwise too close to tell if one is within that margin. Signs are counted likewise. A percentage is null where the mean size is within the margin. Agreement between methods doesn't show that they're right.", "quantities": [{"quantity": "the barrier from the start, in eV", "methods_and_checks": [{"for": ["H that leaves"], "about": "Plane-wave PAW DFT, with waves that fade out about a cutoff of 510 eV and end at 561, the one k-point (¼, ¼, ¼) and 0.01 eV of Gaussian smearing. A learned potential proposed each route, and r²SCAN and HSE06 each relaxed its ends and its elastic band, unless a member's note says otherwise. The other hybrids are single points on HSE06's path, and the other functionals on r²SCAN's. Each member has its own lowest route, so the partner atoms can differ, as well as what the series changes. A route has a start and an end. Each is this route's own local minimum, with the reactants or the products side by side, and their lowest form can lie well under it. Against 10 measured activation energies of H₂'s reaction with dangling bonds and of the H's loss, with zero-point terms, HSE06 was 0.35 eV off on average (16% of their size). That missed our marks, but beat predicting no change between like cases. The others' mean misses were: HISS 0.36 eV (17%), r²SCAN 0.39 eV (18%). At the Si and Ge of a channel, its barriers counted from H₂ in the gas were on average 0.33 eV too low (21%), and its energies to free an H atom 0.48 eV too high (18%). Some of the measured barriers count from H₂ dissolved in the oxide, which could move that first error by 0.1 eV (6%) either way. Those are all in Si, SiGe, SiC or SiO₂, and no other material's, passivant's or step's energy was checked."}, {"for": ["H₂"], "about": "Plane-wave PAW DFT, with waves that fade out about a cutoff of 510 eV and end at 561, the one k-point (¼, ¼, ¼) and 0.01 eV of Gaussian smearing. A learned potential proposed each route, and r²SCAN and HSE06 each relaxed its ends and its elastic band, unless a member's note says otherwise. The other hybrids are single points on HSE06's path, and the other functionals on r²SCAN's. Each member has its own lowest route, so the partner atoms can differ, as well as what the series changes. A route has a start and an end. Each is this route's own local minimum, with the reactants or the products side by side, and their lowest form can lie well under it. A site alone was relaxed once from the clean stack's structure, with no search for lower forms. Against 10 measured activation energies of H₂'s reaction with dangling bonds and of the H's loss, with zero-point terms, HSE06 was 0.35 eV off on average (16% of their size). That missed our marks, but beat predicting no change between like cases. The others' mean misses were: HISS 0.36 eV (17%), r²SCAN 0.39 eV (18%). At the Si and Ge of a channel, its barriers counted from H₂ in the gas were on average 0.33 eV too low (21%), and its energies to free an H atom 0.48 eV too high (18%). Some of the measured barriers count from H₂ dissolved in the oxide, which could move that first error by 0.1 eV (6%) either way. Those are all in Si, SiGe, SiC or SiO₂, and no other material's, passivant's or step's energy was checked."}], "members": [{"member": "H that leaves", "note": "The step is H in the O vacancy → the vacancy + H on a nearby anion, in a cell of charge +1. In HSE06 and r²SCAN an atom over 5 Å away moves by over 0.4 Å between the ends, so the energies may include a change in the stack itself. In HSE06 the path passes a well of at least 0.45 eV, so it is more than one step, and only one of its tops was climbed. In r²SCAN the path passes a well of at least 0.27 eV, so it is more than one step, and only one of its tops was climbed.", "HSE06": 2.6, "HISS": 2.85, "r²SCAN": 2.63}, {"member": "H₂", "note": "The step is the O vacancy + H₂ → 2 H on its cations. In r²SCAN the start's H₂ is stretched, so it is bound to the site and not free. The two paths differ in whether Al51–H237 changes, so some of the functionals' spread may come from that.", "HSE06": 0.09, "HISS": 0.11, "r²SCAN": 0.04, "r²SCAN+rVV10": 0.04, "RPBE": 0.09}], "agreement": {"margin": 0.05, "all methods": {"on_each_member's_sign": {"agree": 1, "disagree": 0, "too_close_to_tell": 1}, "on_each_pair's_order": {"agree": 1, "disagree": 0}}, "HISS against HSE06": {"on_each_member's_sign": {"agree": 2, "disagree": 0}, "on_each_pair's_order": {"agree": 1, "disagree": 0}, "mean_difference": 0.135, "mean_absolute_difference_as_percent_of_the_mean_size": 10.0, "mean_absolute_difference_in_changes_between_members_as_percent_of_their_mean_size": 9.2}, "r²SCAN against HSE06": {"on_each_member's_sign": {"agree": 1, "disagree": 0, "too_close_to_tell": 1}, "on_each_pair's_order": {"agree": 1, "disagree": 0}, "mean_difference": -0.01, "mean_absolute_difference_as_percent_of_the_mean_size": 3.0, "mean_absolute_difference_in_changes_between_members_as_percent_of_their_mean_size": 3.2}}}, {"quantity": "the reverse barrier, in eV", "methods_and_checks": [{"for": ["H that leaves"], "about": "Plane-wave PAW DFT, with waves that fade out about a cutoff of 510 eV and end at 561, the one k-point (¼, ¼, ¼) and 0.01 eV of Gaussian smearing. A learned potential proposed each route, and r²SCAN and HSE06 each relaxed its ends and its elastic band, unless a member's note says otherwise. The other hybrids are single points on HSE06's path, and the other functionals on r²SCAN's. Each member has its own lowest route, so the partner atoms can differ, as well as what the series changes. A route has a start and an end. Each is this route's own local minimum, with the reactants or the products side by side, and their lowest form can lie well under it. Against 10 measured activation energies of H₂'s reaction with dangling bonds and of the H's loss, with zero-point terms, HSE06 was 0.35 eV off on average (16% of their size). That missed our marks, but beat predicting no change between like cases. The others' mean misses were: HISS 0.36 eV (17%), r²SCAN 0.39 eV (18%). At the Si and Ge of a channel, its barriers counted from H₂ in the gas were on average 0.33 eV too low (21%), and its energies to free an H atom 0.48 eV too high (18%). Some of the measured barriers count from H₂ dissolved in the oxide, which could move that first error by 0.1 eV (6%) either way. Those are all in Si, SiGe, SiC or SiO₂, and no other material's, passivant's or step's energy was checked."}, {"for": ["H₂"], "about": "Plane-wave PAW DFT, with waves that fade out about a cutoff of 510 eV and end at 561, the one k-point (¼, ¼, ¼) and 0.01 eV of Gaussian smearing. A learned potential proposed each route, and r²SCAN and HSE06 each relaxed its ends and its elastic band, unless a member's note says otherwise. The other hybrids are single points on HSE06's path, and the other functionals on r²SCAN's. Each member has its own lowest route, so the partner atoms can differ, as well as what the series changes. A route has a start and an end. Each is this route's own local minimum, with the reactants or the products side by side, and their lowest form can lie well under it. A site alone was relaxed once from the clean stack's structure, with no search for lower forms. Against 10 measured activation energies of H₂'s reaction with dangling bonds and of the H's loss, with zero-point terms, HSE06 was 0.35 eV off on average (16% of their size). That missed our marks, but beat predicting no change between like cases. The others' mean misses were: HISS 0.36 eV (17%), r²SCAN 0.39 eV (18%). At the Si and Ge of a channel, its barriers counted from H₂ in the gas were on average 0.33 eV too low (21%), and its energies to free an H atom 0.48 eV too high (18%). Some of the measured barriers count from H₂ dissolved in the oxide, which could move that first error by 0.1 eV (6%) either way. Those are all in Si, SiGe, SiC or SiO₂, and no other material's, passivant's or step's energy was checked."}], "members": [{"member": "H that leaves", "note": "The step is H in the O vacancy → the vacancy + H on a nearby anion, in a cell of charge +1. In HSE06 and r²SCAN an atom over 5 Å away moves by over 0.4 Å between the ends, so the energies may include a change in the stack itself. In HSE06 the path passes a well of at least 0.45 eV, so it is more than one step, and only one of its tops was climbed. In r²SCAN the path passes a well of at least 0.27 eV, so it is more than one step, and only one of its tops was climbed.", "HSE06": 1.34, "HISS": 1.48, "r²SCAN": 1.19}, {"member": "H₂", "note": "The step is the O vacancy + H₂ → 2 H on its cations. In r²SCAN the start's H₂ is stretched, so it is bound to the site and not free. The two paths differ in whether Al51–H237 changes, so some of the functionals' spread may come from that.", "HSE06": 1.85, "HISS": 2.08, "r²SCAN": 1.83, "r²SCAN+rVV10": 1.8, "RPBE": 1.62}], "agreement": {"margin": 0.05, "all methods": {"on_each_member's_sign": {"agree": 2, "disagree": 0}, "on_each_pair's_order": {"agree": 1, "disagree": 0}}, "HISS against HSE06": {"on_each_member's_sign": {"agree": 2, "disagree": 0}, "on_each_pair's_order": {"agree": 1, "disagree": 0}, "mean_difference": 0.185, "mean_absolute_difference_as_percent_of_the_mean_size": 11.6, "mean_absolute_difference_in_changes_between_members_as_percent_of_their_mean_size": 17.6}, "r²SCAN against HSE06": {"on_each_member's_sign": {"agree": 2, "disagree": 0}, "on_each_pair's_order": {"agree": 1, "disagree": 0}, "mean_difference": -0.085, "mean_absolute_difference_as_percent_of_the_mean_size": 5.3, "mean_absolute_difference_in_changes_between_members_as_percent_of_their_mean_size": 25.5}}}, {"quantity": "the reaction energy, in eV", "methods_and_checks": [{"for": ["H that leaves"], "about": "Plane-wave PAW DFT, with waves that fade out about a cutoff of 510 eV and end at 561, the one k-point (¼, ¼, ¼) and 0.01 eV of Gaussian smearing. A learned potential proposed each route, and r²SCAN and HSE06 each relaxed its ends and its elastic band, unless a member's note says otherwise. The other hybrids are single points on HSE06's path, and the other functionals on r²SCAN's. Each member has its own lowest route, so the partner atoms can differ, as well as what the series changes. A route has a start and an end. Each is this route's own local minimum, with the reactants or the products side by side, and their lowest form can lie well under it. Against 10 measured activation energies of H₂'s reaction with dangling bonds and of the H's loss, with zero-point terms, HSE06 was 0.35 eV off on average (16% of their size). That missed our marks, but beat predicting no change between like cases. The others' mean misses were: HISS 0.36 eV (17%), r²SCAN 0.39 eV (18%). At the Si and Ge of a channel, its barriers counted from H₂ in the gas were on average 0.33 eV too low (21%), and its energies to free an H atom 0.48 eV too high (18%). Some of the measured barriers count from H₂ dissolved in the oxide, which could move that first error by 0.1 eV (6%) either way. Those are all in Si, SiGe, SiC or SiO₂, and no other material's, passivant's or step's energy was checked."}, {"for": ["H₂"], "about": "Plane-wave PAW DFT, with waves that fade out about a cutoff of 510 eV and end at 561, the one k-point (¼, ¼, ¼) and 0.01 eV of Gaussian smearing. A learned potential proposed each route, and r²SCAN and HSE06 each relaxed its ends and its elastic band, unless a member's note says otherwise. The other hybrids are single points on HSE06's path, and the other functionals on r²SCAN's. Each member has its own lowest route, so the partner atoms can differ, as well as what the series changes. A route has a start and an end. Each is this route's own local minimum, with the reactants or the products side by side, and their lowest form can lie well under it. A site alone was relaxed once from the clean stack's structure, with no search for lower forms. Against 10 measured activation energies of H₂'s reaction with dangling bonds and of the H's loss, with zero-point terms, HSE06 was 0.35 eV off on average (16% of their size). That missed our marks, but beat predicting no change between like cases. The others' mean misses were: HISS 0.36 eV (17%), r²SCAN 0.39 eV (18%). At the Si and Ge of a channel, its barriers counted from H₂ in the gas were on average 0.33 eV too low (21%), and its energies to free an H atom 0.48 eV too high (18%). Some of the measured barriers count from H₂ dissolved in the oxide, which could move that first error by 0.1 eV (6%) either way. Those are all in Si, SiGe, SiC or SiO₂, and no other material's, passivant's or step's energy was checked."}], "members": [{"member": "H that leaves", "note": "The step is H in the O vacancy → the vacancy + H on a nearby anion, in a cell of charge +1. In HSE06 and r²SCAN an atom over 5 Å away moves by over 0.4 Å between the ends, so the energies may include a change in the stack itself. In HSE06 the path passes a well of at least 0.45 eV, so it is more than one step, and only one of its tops was climbed. In r²SCAN the path passes a well of at least 0.27 eV, so it is more than one step, and only one of its tops was climbed.", "HSE06": 1.26, "HISS": 1.38, "r²SCAN": 1.43}, {"member": "H₂", "note": "The step is the O vacancy + H₂ → 2 H on its cations. In r²SCAN the start's H₂ is stretched, so it is bound to the site and not free. The two paths differ in whether Al51–H237 changes, so some of the functionals' spread may come from that.", "HSE06": -1.76, "HISS": -1.97, "r²SCAN": -1.79, "r²SCAN+rVV10": -1.76, "RPBE": -1.53}], "agreement": {"margin": 0.05, "all methods": {"on_each_member's_sign": {"agree": 2, "disagree": 0}, "on_each_pair's_order": {"agree": 1, "disagree": 0}}, "HISS against HSE06": {"on_each_member's_sign": {"agree": 2, "disagree": 0}, "on_each_pair's_order": {"agree": 1, "disagree": 0}, "mean_difference": -0.045, "mean_absolute_difference_as_percent_of_the_mean_size": 10.9, "mean_absolute_difference_in_changes_between_members_as_percent_of_their_mean_size": 10.9}, "r²SCAN against HSE06": {"on_each_member's_sign": {"agree": 2, "disagree": 0}, "on_each_pair's_order": {"agree": 1, "disagree": 0}, "mean_difference": 0.07, "mean_absolute_difference_as_percent_of_the_mean_size": 6.6, "mean_absolute_difference_in_changes_between_members_as_percent_of_their_mean_size": 6.6}}}]}